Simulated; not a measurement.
{"formula": "BiCuP2Se6", "space_group": "R-3", "property": "band gap", "method": {"name": "HSE06, without phonons or spin–orbit coupling, but for the values that name the coupling", "program": "dft", "known_error": "In our tests on 56 compounds of Tl, Pb or Bi, HSE06 without spin–orbit coupling missed the measured gap by 0.5 eV on average, and was usually too wide."}, "notes": ["HSE06's band edges were sought on its k-mesh, at points where the ground state's bands lie at or near their edges, and where its own levels pointed to a narrower gap. So a place that symmetry doesn't fix is usually taken from those bands, and is only rough.", "The change that spin–orbit coupling makes to the gap is from HSE06 made self-consistent with it.", "HSE06's band edges weren't searched for again with the coupling, so its gap with that may really be narrower.", "In our tests on 16 gaps under 4 eV, HSE06 with the coupling was 0.2 eV narrower than measured on average, and it can be 1 eV narrower in an ionic crystal.", "Coordinates of k are in the reciprocal axes of the conventional cell."], "caution": "The crystal's structure or ground state is in some doubt; see the notes after the results.", "structure": {"cell": {"a": 6.569, "c": 40.469}, "sites": [["Bi", "6c", 0, 0, 0.0909], ["Cu", "6c", 0, 0, 0.3837], ["P", "6c", 0, 0, 0.2205], ["P", "6c", 0, 0, 0.2765], ["Se", "18f", 0.0059, 0.3544, 0.3723], ["Se", "18f", 0.0093, 0.6245, 0.1272]], "relaxed_in": "r²SCAN+rVV10", "starting_structure": "a calculated one from the Open Quantum Materials Database"}, "values": {"band_gap_eV": 1.94, "gap_type": "indirect", "valence_top_at": "near k = (0.21, 0.06, 0.47)", "conduction_bottom_at": "Γ", "least_direct_gap_eV": 2.17, "least_direct_gap_at": "Γ", "band_gap_with_spin_orbit_eV": 1.62, "least_direct_gap_with_spin_orbit_eV": 1.8}, "measured": ["Measured on CuBi(PSe3)2 (P-31c): band gap 1.2 eV (powder, 295 K, diffuse reflectance)."], "ground_state": {"method": "r²SCAN+rVV10", "program": "dft", "energy_above_hull_meV_per_atom": 5, "band_gap_eV": 1.45, "band_gap_with_spin_orbit_eV": 1.21, "magnetic_order": "none"}, "notes_on_the_results": {"notes": ["At their nearest, the two edges' k-points lie 0.28 Å⁻¹ apart.", "The remaining notes are on the crystal's structure and ground state.", "The ground state's band edges weren't searched for again with spin–orbit coupling, so its gap with that may be too wide."]}, "run_times": {"this_property": ["HSE06 single point with band energies, 2 runs (20 atoms): 33 s (16 k-points, bands at 1 k-point) and 64 s (32 k-points, bands at 3 k-points) on 16 vCPUs (AMD EPYC).", "HSE06+SOC single point with band energies (20 atoms, 16 k-points, bands at 1 k-point): 7.8 min on 8 vCPUs (AMD EPYC).", "Together these used 88 vCPU-minutes."]}}